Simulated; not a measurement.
{"formula": "Ta3N5", "space_group": "Cmcm", "property": "point defect", "of": {"defect": "S on N's site", "site": ["N", "8f", 0, 0.047, 0.1188]}, "method": {"name": "r²SCAN supercell at one k-point, searched from several starting structures in PBEsol, relaxed in VASP, given its energies by single points in our DFT code, corrected for its size, and set against HSE06's band edges, with VASP's changes of energy in a larger supercell of 160 atoms", "program": "VASP 6.6.1 for the supercells' structures, with our DFT code for their energies, our DFT code for the band edges and the permittivity, and pydefect 0.10.1 for the correction", "known_error": "Twenty donors' levels were 0.15 eV from measured ones on average, but the seven deeper than 0.1 eV were 0.4 off and the worst 1.4; formation energies were 0.5 eV off for Schottky and Frenkel pairs, nearly all in halides, and a like calculation of neutral oxygen vacancies was 0.8 eV off; those tests had no larger supercell. All those tests but the oxygen vacancies' had VASP's energies for the supercells, and not our DFT code's. The cells weren't relaxed again in our DFT code, which would usually change the energies only slightly."}, "notes": ["Only the nearest neighbours are listed, so longer bonds may be left out. An element's sites are numbered in the order in which the structure lists them.", "The remaining notes are on the crystal's structure and ground state.", "The gap in r²SCAN is typically 20 to 30% too narrow, by our tests."], "caution": "Some of these results are doubtful; see the notes after them.", "values": {"host_band_gap_eV": 2.24, "stable_charges": [1, 0], "further_charges_may_be_stable": true, "transition_levels": [{"charges": "+1/0", "above_valence_band_eV": 2.23, "below_conduction_band_eV": 0.0, "kind": "shallow donor"}], "formation_energy_with_fermi_level_at_valence_band_top_eV": {"+1": -0.47, "0": 1.76}, "formation_energy_with_fermi_level_in_mid_gap_eV": 0.65, "growth_for_these_energies": {"chemical_potentials_from_elements_at_0_K_eV": {"S": -0.98, "N": -1.02}, "in_equilibrium_with": ["solid TaN from the Materials Project", "solid TaNS from our own calculations"]}}, "structure": {"cell": {"a": 3.873, "b": 10.26, "c": 10.296}, "sites": [["Ta", "4c", 0, 0.1968, 0.25], ["Ta", "8f", 0, 0.1334, 0.56], ["N", "4c", 0, 0.7631, 0.25], ["N", "8f", 0, 0.047, 0.1188], ["N", "8f", 0, 0.3079, 0.0741]], "relaxed_in": "r²SCAN", "starting_structure": "a measured one from the Crystallography Open Database"}, "ground_state": {"method": "r²SCAN", "program": "our DFT code", "energy_above_hull_meV_per_atom": 0, "magnetic_order": "none"}, "notes_on_the_results": {"notes": ["Charges from +1 to −1 were calculated, in a supercell of 80 atoms whose images lie 10.3 Å apart. There, at one mean-value k-point, away from Γ, VASP relaxed 28 defect structures with PBEsol, and then, with r²SCAN, the best at each charge that the defect held. A relaxation stops, often at its first step in the second functional, once it is predicted to gain under 4 meV more in the first or 8 meV in the second, and that gain is counted. One that runs out of steps may have up to 50 meV left. The size correction (after Kumagai and Oba) uses a static permittivity of 33 to 56 by axis. Each of three sites of N had its own search through the charges. The numbers here are for the site N2, on which the defect costs least in r²SCAN, to within 0.05 eV, at a charge of +1.", "Aligned by the mean electrostatic potential, HSE06's valence-band top lies 0.43 eV below r²SCAN's, and its conduction-band bottom 0.22 eV above r²SCAN's, whose gap is 1.58 eV with the supercell's settings. These values leave out spin–orbit coupling, which hardly changes the ground state's gap. Unless it is said below, a deep level stays put while those edges move, so its depth changes by that edge's shift.", "The formation energies and levels are from single points in our DFT code with r²SCAN, at the same k-point, on the structures that VASP relaxed: the perfect cell's and the defect's at a charge of +1. The elements' energies are our DFT code's too, as the chemical potentials are. The structures, the spins, the orbitals that decide which states count, the band masses and the changes in the larger supercell are VASP's. So are r²SCAN's own gap and band edges above. Any other structure's energy is VASP's, plus the two codes' difference at the nearest of those charges.", "With r²SCAN, VASP also relaxed the states that are stable or nearly so in a larger supercell, of 160 atoms whose images lie 12.9 Å apart, and corrected them likewise. That changed their energies by −0.05 eV at +1. The results include those changes, while the structures and any other state's energy are the first cell's. Counting from the valence-band top, the first cell alone gave (+1/0) shallow, under 0.01 eV from the conduction-band bottom by a hydrogen-like model.", "The level (+1/0) is shallow: no deeper state of its electron was found by a search that began in PBEsol, and a hydrogen-like model with a calculated band mass of 0.46 free-electron masses binds it by under 0.01 eV.", "At a charge of +1, it has 3 Ta at 2.35 to 2.44 Å and 3 N at 2.73 to 2.86 Å, where N had 3 Ta at 1.95 to 2.05 Å and 2 N at 2.71 Å, and lies 0.8 Å off the site.", "By these energies the crystal can't form from N₂ at 1000 K and 1 bar (−1.03 eV for N), so the growth that needs the least of that gas is taken, whether or not it is the best.", "At a charge of −1 each of the search's usual starting structures that settled in PBEsol, on this site and two others, left the extra electrons in its conduction band, which lies too low, or just below it, in an orbital that reaches far from the defect. In the perfect supercell, the best of nine other k-points puts the lowest empty level 0.11 eV higher than the usual one does. So twelve distorted starting structures were relaxed again at that k-point, whose total energies can't be set against the usual one's. None on this site gave a settled structure with those electrons localised below the usual k-point's conduction band. A DX centre isn't ruled out.", "The levels on the other sites are only for information, and are from r²SCAN's energies in the first supercell, counted from HSE06's valence-band top. On N1 it costs 0.69 eV more in mid-gap, and has (+1/0) shallow, under 0.01 eV from the conduction-band bottom by a hydrogen-like model. On N3 it costs 0.83 eV more in mid-gap, and has (+1/0) shallow, under 0.01 eV from the conduction-band bottom by a hydrogen-like model.", "With the Fermi level less than 0.47 eV above the valence-band top its energy is below zero, so it would form until it had pushed the Fermi level back."]}, "run_times": {"this_property": ["Our DFT code, r²SCAN single point, 3 runs: from 7 s (16 atoms, 48 k-points) to 72 s (80 atoms, 1 k-point, charged cell) on 4 vCPUs, summing to 91 s.", "Our DFT code, HSE06 single point with band energies (16 atoms, 81 k-points, bands at 10 k-points): 2.4 min on 16 vCPUs (AMD EPYC).", "Our DFT code, r²SCAN single point with band energies (16 atoms, 96 k-points, bands at 4 k-points): 10 s on 4 vCPUs (AMD EPYC).", "Our DFT code, r²SCAN DFPT Γ-point phonons, permittivity and Born charges with their ground state (16 atoms, 80 k-points, further k-points of its own for the field's response): 58 s on 16 vCPUs (Intel Xeon).", "pydefect, finite-size charge corrections, 29 runs: 2 to 4 s each on 4 vCPUs (AMD EPYC), summing to 76 s.", "Its runs, timed or not, include those on the perfect crystal, and any on an element, but not those behind its hull of competing phases."]}}